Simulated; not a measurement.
{"material": "A free film of antipolar orthorhombic (Pbca) ZrO2 with (001) faces, 6 layers of cations thick, at its crystal's own lattice, bare, doped with 1 × (1 Al for Zr and 1 interstitial H) in the cell", "series": ["A free film of ZrO2, 6 layers of cations thick, with 4 in each, at its crystal's own lattice, doped with 1 × (1 Al for Zr and 1 interstitial H) in the cell. What changes is the phase and its face.", "A free film of a compound in the phase antipolar orthorhombic (Pbca) with (001) faces, 6 layers of cations thick, at its crystal's own lattice, bare, doped with 1 × (1 Al for the host's cation and 1 interstitial H) in the cell. What changes is the compound.", "A free film of antipolar orthorhombic (Pbca) ZrO2 with (001) faces, 6 layers of cations thick, at its crystal's own lattice, bare, doped with 1 × (a dopant's neutral group) in the cell. What changes is the dopant."], "method": "Plane-wave PAW DFT in VASP 6.6.1, with static nuclei and a 600 eV cutoff, on a neutral periodic film of Zr23AlO48H with 14 Å of vacuum and a dipole correction. It was cut from the crystal's r²SCAN+rVV10 structure (indexed on a cell of 10.068, 5.263 and 5.085 Å at 90.0°, 90.0° and 90.0°), with a face of 5.263 × 10.068 Å at 90.0°. Energies are on a 2×1 k-mesh that is shifted off Γ. Levels are on a 2×2 one with Γ, which can miss a band's edge, and so are HSE06's energies, as differences from r²SCAN+rVV10's. One-shot HSE06 is HSE06's energy and levels on r²SCAN+rVV10's orbitals, without self-consistency. There is no vibrational energy, substrate or electrode. The cell has 24 cation sites, 4 in each layer, so the dopants aren't dilute. At each depth the learned potential PET-MAD, with an electrostatic term of ours, searched their sites and surroundings, from the undoped film's r²SCAN+rVV10 structure. Both faces are grooved, as each outer plane has only half of its cations, in ridges. The layers here are equal groups of cations in order of height, so the top one is the ridge and half of the plane under it, and the second has the rest of that plane and half of the next. The middle has that one's other half, so a dopant there can lie as near a face as one in the second layer. Depths count from halfway up the ridge. The dopants stay in the named layers of cations, or for an anion beside them, and anything that only balances their charge may lie about a layer further. The middle is only 2 layers under a face's, so it isn't the bulk. It is both central layers, which dopants may share, so the sign of the vacuum's step there can depend on which the search took. r²SCAN+rVV10 relaxed the lowest few, with every atom free and steps from PET-MAD, and the other functionals' values are single points on the lowest that keeps the phase, or failing that the lowest. For the solution energy the undoped film takes up 1 cation of corundum and 0.5 H2O and gives off 1 cation of monoclinic ZrO2, with molecules as free ones at 0 K. By our own mark, a doped film keeps its phase if the bonds of the half of its cations that lie furthest from the dopants are, as vectors, within 0.16 Å of the undoped film's on average.", "known_errors": ["r²SCAN+rVV10's segregation energies, against 4 estimated from annealed surfaces (Y in ZrO2 and Al2O3, Ca in MgO and Mg in Al2O3): 143% off on average (our mark is 50%), and 3 are too large in size; 4 of 4 have the right sign. This missed our marks. Their trends across dopants, and the solution energies, are unchecked.", "The crystals' ionisation energies in HSE06, one-shot or self-consistent, against 9 from photoemission on oxides and GaN: 7% off on average (our mark is 10%), and 3 are too large in size; the changes between them are 71% off (mark 50%), and 24 of 27 go the right way. This missed our marks.", "A search with twice the effort, from another seed, found a lower form, by over 0.05 eV a cell, in 3 of 35 of the dopants' depths that keep their phase. The largest gain was 1.05 eV a cell, or 70% of their mean solution energy.", "In PBEsol, Quantum ESPRESSO's energies for each area differ from VASP's by 1.1% on average, in 82 of our bare films.", "On average over the 319 of our bare ZrO2 films that had both, one-shot HSE06 differs from self-consistent HSE06 by 0.2% in the energy for each area, +0.05 eV (+0.6%) in the ionisation energy and +0.12 eV (+2.4%) in the gap.", "A dopant's own empty level may be further off. One-shot gaps are wider than self-consistent ones by 10% in TiO2, 32% in CeO2, and within 5% of them in our other compounds that had both.", "A doped film often has several nearly tied forms, and which is lowest can change the vacuum's step by 1 eV, or as much as its whole size."], "doubts": ["Some of these results are doubtful; see the notes after them."], "thickness_at_the_crystal's_density_nm": 1.53, "segregation_energy_eV_per_Al": {"about": "The film's energy with the dopants there, over that with them in its middle.", "in the top layer": {"r²SCAN+rVV10": -1.941, "r²SCAN": -1.831, "PBEsol": -1.625, "LDA": -1.804, "one-shot HSE06": -1.793, "methods_agree_on_the_sign": "yes"}, "in the second layer": {"r²SCAN+rVV10": -1.677, "r²SCAN": -1.621, "PBEsol": -1.491, "LDA": -1.591, "one-shot HSE06": -1.62, "methods_agree_on_the_sign": "yes"}}, "about_the_edges": "Against the vacuum beside each face. The film's own edges are its last filled and first empty levels, wherever in the film they lie.", "the_undoped_film's_own_edges_eV": {"r²SCAN+rVV10": {"top": {"ionisation_energy": 7.11, "electron_affinity": 3.35}, "bottom": {"ionisation_energy": 7.11, "electron_affinity": 3.35}, "gap": 3.77}, "one-shot HSE06": {"top": {"ionisation_energy": 7.86, "electron_affinity": 2.93}, "bottom": {"ionisation_energy": 7.86, "electron_affinity": 2.93}, "gap": 4.94}}, "about_the_sites": "Coordinations are Hoppe's effective ones, with their weighted bond lengths, and charges are Bader's.", "with_the_dopants": {"in the top layer": {"search": "PET-MAD relaxed 573 starts, of which 1 left the phase, and r²SCAN+rVV10 relaxed 2. Of PET-MAD's starts, 1 came from the forms that like dopants or hosts take. The others ended +0.08 eV from this one.", "r²SCAN+rVV10_change_in_the_bonds_far_from_them_A": 0.01, "that_change_in_each_layer_from_the_top_A": [0.23, 0.12, 0.04, 0.02, 0.01, 0.0], "solution_energy_eV_per_Al": {"r²SCAN+rVV10": -0.915, "r²SCAN": -0.814, "PBEsol": -0.691, "LDA": -0.887, "one-shot HSE06": -0.685, "methods_agree_on_the_sign": "yes"}, "change_from_the_undoped_film_in_the_top's_vacuum_over_the_bottom's_eV": {"r²SCAN+rVV10": -0.93, "r²SCAN": -0.93, "PBEsol": -0.88, "LDA": -0.89}, "the_film's_own_edges_eV": {"r²SCAN+rVV10": {"top": {"ionisation_energy": 6.19, "electron_affinity": 2.7}, "bottom": {"ionisation_energy": 7.12, "electron_affinity": 3.63}, "gap": 3.49}, "one-shot HSE06": {"top": {"ionisation_energy": 6.94, "electron_affinity": 2.28}, "bottom": {"ionisation_energy": 7.87, "electron_affinity": 3.21}, "gap": 4.66}}, "r²SCAN+rVV10_sites": [{"what": "Al", "depth_under_the_top_layer_A": -0.97, "coordination": 4.9, "bond_A": 1.861, "bader_charge_e": 2.5}, {"what": "H", "depth_under_the_top_layer_A": -2.47, "distances_to_those_before_A": [2.52]}]}, "in the second layer": {"search": "PET-MAD relaxed 720 starts, of which 0 left the phase, and r²SCAN+rVV10 relaxed 5. Of PET-MAD's starts, 4 came from the forms that like dopants or hosts take. The others ended +0.00, +0.00, +0.03 and +0.06 eV from this one.", "r²SCAN+rVV10_change_in_the_bonds_far_from_them_A": 0.01, "that_change_in_each_layer_from_the_top_A": [0.4, 0.25, 0.05, 0.02, 0.01, 0.01], "solution_energy_eV_per_Al": {"r²SCAN+rVV10": -0.651, "r²SCAN": -0.604, "PBEsol": -0.557, "LDA": -0.675, "one-shot HSE06": -0.513, "methods_agree_on_the_sign": "yes"}, "change_from_the_undoped_film_in_the_top's_vacuum_over_the_bottom's_eV": {"r²SCAN+rVV10": 0.27, "r²SCAN": 0.28, "PBEsol": 0.26, "LDA": 0.25}, "the_film's_own_edges_eV": {"r²SCAN+rVV10": {"top": {"ionisation_energy": 7.2, "electron_affinity": 3.62}, "bottom": {"ionisation_energy": 6.93, "electron_affinity": 3.35}, "gap": 3.58}, "one-shot HSE06": {"top": {"ionisation_energy": 7.95, "electron_affinity": 3.19}, "bottom": {"ionisation_energy": 7.68, "electron_affinity": 2.92}, "gap": 4.76}}, "r²SCAN+rVV10_sites": [{"what": "Al", "depth_under_the_top_layer_A": 1.36, "coordination": 6.0, "bond_A": 1.924, "bader_charge_e": 2.52}, {"what": "H", "depth_under_the_top_layer_A": -0.55, "distances_to_those_before_A": [2.45]}]}, "in the middle": {"search": "PET-MAD relaxed 630 starts, of which 7 left the phase, and r²SCAN+rVV10 relaxed 3. Of PET-MAD's starts, 4 came from the forms that like dopants or hosts take. The others ended +0.03 and +0.16 eV from this one.", "r²SCAN+rVV10_change_in_the_bonds_far_from_them_A": 0.02, "that_change_in_each_layer_from_the_top_A": [0.01, 0.03, 0.06, 0.22, 0.14, 0.06], "solution_energy_eV_per_Al": {"r²SCAN+rVV10": 1.026, "r²SCAN": 1.017, "PBEsol": 0.934, "LDA": 0.917, "one-shot HSE06": 1.108, "methods_agree_on_the_sign": "yes"}, "change_from_the_undoped_film_in_the_top's_vacuum_over_the_bottom's_eV": {"r²SCAN+rVV10": 0.04, "r²SCAN": 0.04, "PBEsol": 0.03, "LDA": 0.04}, "the_film's_own_edges_eV": {"r²SCAN+rVV10": {"top": {"ionisation_energy": 7.13, "electron_affinity": 3.38}, "bottom": {"ionisation_energy": 7.08, "electron_affinity": 3.33}, "gap": 3.75}, "one-shot HSE06": {"top": {"ionisation_energy": 7.87, "electron_affinity": 2.95}, "bottom": {"ionisation_energy": 7.83, "electron_affinity": 2.91}, "gap": 4.92}}, "r²SCAN+rVV10_sites": [{"what": "Al", "depth_under_the_top_layer_A": 8.16, "coordination": 4.9, "bond_A": 1.882, "bader_charge_e": 2.51}, {"what": "H", "depth_under_the_top_layer_A": 9.66, "distances_to_those_before_A": [2.18]}]}}, "r²SCAN+rVV10_structure_with_the_dopants_in_the_top_layer": {"cell_A": [[5.263, 0.0, 0.0], [0.0, 10.068, 0.0], [0.0, 0.0, 30.7]], "fractional_positions": {"H": "0.4015 0.6286 0.7727", "O": "0.2849 0.6937 0.7614; 0.8106 0.7686 0.7458; 0.2388 0.0000 0.7045; 0.7163 0.0176 0.7036; 0.2203 0.4966 0.7017; 0.7577 0.5370 0.7015; 0.1790 0.7415 0.6819; 0.6388 0.7894 0.6659; 0.6246 0.2990 0.6461; 0.1262 0.2152 0.6443; 0.2705 0.9815 0.6203; 0.7490 0.0312 0.6194; 0.2467 0.4775 0.6177; 0.7723 0.5249 0.6175; 0.3896 0.7029 0.5937; 0.9012 0.7994 0.5928; 0.3872 0.2093 0.5597; 0.8860 0.2919 0.5592; 0.2505 0.9772 0.5375; 0.7712 0.0242 0.5367; 0.7494 0.5216 0.5357; 0.2734 0.4763 0.5353; 0.6311 0.7917 0.5139; 0.1306 0.7068 0.5117; 0.1346 0.2081 0.4765; 0.6340 0.2895 0.4761; 0.2728 0.9758 0.4545; 0.7502 0.0220 0.4537; 0.7719 0.5222 0.4536; 0.2492 0.4766 0.4528; 0.8856 0.7909 0.4312; 0.3873 0.7078 0.4305; 0.8893 0.2931 0.3933; 0.3888 0.2050 0.3931; 0.2456 0.9743 0.3720; 0.7460 0.5242 0.3716; 0.7716 0.0220 0.3709; 0.2720 0.4768 0.3703; 0.6200 0.7914 0.3466; 0.1195 0.7076 0.3465; 0.7036 0.2540 0.3082; 0.2039 0.2453 0.3081; 0.2156 0.9869 0.2890; 0.7151 0.5123 0.2887; 0.7357 0.0015 0.2858; 0.2354 0.4979 0.2854; 0.7925 0.2911 0.2274; 0.2924 0.2076 0.2273", "Zr": "0.4955 0.8485 0.7244; 0.9728 0.9123 0.6640; 0.4722 0.1158 0.6607; 0.9760 0.3977 0.6599; 0.4757 0.5990 0.6596; 0.5483 0.8796 0.5787; 0.0443 0.1169 0.5784; 0.5443 0.3850 0.5775; 0.0431 0.6230 0.5746; 0.4779 0.1123 0.4961; 0.9776 0.3857 0.4951; 0.9757 0.8864 0.4950; 0.4785 0.6148 0.4936; 0.0456 0.1210 0.4134; 0.5451 0.3776 0.4130; 0.5439 0.8833 0.4120; 0.0429 0.6163 0.4117; 0.9710 0.8894 0.3299; 0.4712 0.6098 0.3297; 0.4729 0.0884 0.3268; 0.9732 0.4110 0.3265; 0.9804 0.1529 0.2593; 0.4801 0.3459 0.2592", "Al": "0.0174 0.6414 0.7238"}}, "notes_on_the_results": {"doubts": ["With the dopants in the second layer, the H has ended at the top face, so the values there include its own segregation."]}, "run_times": ["a crystal's r²SCAN+rVV10 relaxation in VASP, with steps from PET-MAD, 2 runs (12 to 24 atoms): 274 to 554 s each on 16 vCPUs (AMD EPYC).", "a search of the faces with the learned potential PET-MAD, 6 runs (72 atoms): 166 to 593 s each on 16 vCPUs (AMD EPYC, Intel Xeon).", "a film's r²SCAN+rVV10 relaxation in VASP, with steps from PET-MAD, 18 runs (72 to 73 atoms): 916 to 4,451 s each on 16 vCPUs (AMD EPYC, Intel Xeon).", "relaxations with the learned potential PET-MAD, 4 runs (72 atoms): 52 to 106 s each on 8 vCPUs (AMD EPYC, Intel Xeon).", "a search of the dopants' sites with the learned potential PET-MAD, 12 runs (73 atoms): 215 to 421 s each on 32 vCPUs (Intel Xeon).", "a search of the dopants' sites with the learned potential PET-MAD, 3 runs (73 atoms): 21 to 77 s each on 8 vCPUs (Intel Xeon).", "a film's single points in VASP, in r²SCAN+rVV10, r²SCAN, PBEsol and the LDA, with Bader's charges by critic2, 4 runs (72 to 73 atoms): 1,736 to 2,275 s each on 16 vCPUs (AMD EPYC).", "a film's one-shot HSE06 single point in VASP, after one in r²SCAN+rVV10, 4 runs (72 to 73 atoms): 1,267 to 2,165 s each on 32 vCPUs (AMD EPYC, Intel Xeon).", "a crystal's single points in VASP, in r²SCAN+rVV10, r²SCAN, PBEsol and the LDA, with Bader's charges by critic2, 2 runs (10 to 24 atoms): 283 to 323 s each on 8 vCPUs (AMD EPYC, Intel Xeon).", "a crystal's one-shot HSE06 single point in VASP, after one in r²SCAN+rVV10 (24 atoms): 269 s on 16 vCPUs (AMD EPYC).", "a crystal's r²SCAN+rVV10 relaxation in VASP, with steps from PET-MAD (10 atoms): 385 s on 8 vCPUs (AMD EPYC).", "a crystal's one-shot HSE06 single point in VASP, after one in r²SCAN+rVV10, 2 runs (10 to 12 atoms): 153 to 197 s each on 8 vCPUs (AMD EPYC).", "a crystal's single points in VASP, in r²SCAN+rVV10, r²SCAN, PBEsol and the LDA, with Bader's charges by critic2 (12 atoms): 179 s on 16 vCPUs (AMD EPYC).", "a molecule's r²SCAN+rVV10 relaxation in VASP, and its single points in the other functionals (3 atoms): 457 s on 16 vCPUs (AMD EPYC)."]}